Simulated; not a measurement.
{"formula": "Mg3CdO4", "space_group": "Pmn2_1", "property": "Seebeck coefficient against doping and temperature", "of": {"carriers": "electrons"}, "method": {"name": "Boltzmann equation at a constant relaxation time, on HSE06's bands with spin–orbit coupling, as our own script fitted them to its levels and r²SCAN's", "program": "The DFT code and BoltzTraP2 26.3.1", "known_error": "In our only tests with gaps over 1 eV in r²SCAN, on three oxides and TiCoSb, whose gaps reach 2.2 eV, it fell short of all 14 measured coefficients, typically by a third."}, "notes": ["BoltzTraP2 interpolated the bands from 238 k-points that symmetry leaves distinct, and misses further points near the edges by about 2 meV.", "Each mass is that of one parabolic band with as many electrons and the same conductivity or Seebeck coefficient.", "The values without an axis are for grains of all orientations side by side.", "While one sign of carrier conducts, the coefficient depends on how the relaxation time changes with energy, and not on its length. The second set of values has scattering in proportion to the density of states, which in doped crystals missed measurements by more, nearly always falling short, and sometimes had the wrong sign.", "The highest power factor is sought among the dopings of 10¹⁷ to 10²¹ per cm³ that give the coefficient the carriers' own sign, and leave the Fermi level within 0.5 eV of the gap.", "Doping only moves the Fermi level in the static crystal's bands, which is crude at 10²¹ per cm³. Phonon drag and polarons are left out, and whether the crystal can be so doped or so heated isn't calculated.", "The remaining notes are on the crystal's structure and ground state.", "The gap in r²SCAN is typically 20 to 30% too narrow, by our tests."], "caution": "Some of these results are doubtful; see the notes after them.", "values": {"net_doping_per_cm3": [1e+18, 1e+19, 1e+20, 1e+21], "seebeck_coefficient_microvolt_per_K": {"300 K": [-358, -172, -50, null], "600 K": [-448, -254, -94, null], "900 K": [-502, -306, -131, null]}, "seebeck_coefficient_with_scattering_by_density_of_states_microvolt_per_K": {"300 K": [-308, -132, -30, null], "600 K": [-399, -208, -61, null], "900 K": [-451, -257, -90, null]}, "seebeck_coefficient_by_axis_microvolt_per_K": {"a": {"300 K": [-357, -172, -49, null], "600 K": [-448, -254, -94, null], "900 K": [-501, -306, -131, null]}, "b": {"300 K": [-358, -172, -50, null], "600 K": [-448, -254, -94, null], "900 K": [-502, -306, -131, null]}, "c": {"300 K": [-358, -173, -50, null], "600 K": [-448, -255, -94, null], "900 K": [-502, -306, -131, null]}}, "conductivity_over_relaxation_time_1e18_per_ohm_m_s": {"300 K": [0.08, 0.79, 7.4, null], "600 K": [0.077, 0.77, 7.3, null], "900 K": [0.075, 0.75, 7.2, null]}, "conductivity_over_relaxation_time_by_axis_1e18_per_ohm_m_s": {"a": {"300 K": [0.081, 0.8, 7.5, null], "600 K": [0.079, 0.78, 7.4, null], "900 K": [0.076, 0.76, 7.3, null]}, "b": {"300 K": [0.078, 0.77, 7.2, null], "600 K": [0.076, 0.75, 7.1, null], "900 K": [0.073, 0.73, 7.0, null]}, "c": {"300 K": [0.08, 0.79, 7.4, null], "600 K": [0.078, 0.77, 7.3, null], "900 K": [0.076, 0.75, 7.2, null]}}, "fermi_level_above_the_conduction_band_bottom_eV": {"300 K": [-0.04, 0.03, 0.21, null], "600 K": [-0.14, -0.01, 0.2, null], "900 K": [-0.26, -0.07, 0.19, null]}, "conductivity_mass_in_electron_masses": {"300 K": [0.35, 0.36, 0.38, null], "600 K": [0.36, 0.37, 0.39, null], "900 K": [0.38, 0.38, 0.39, null]}, "seebeck_mass_in_electron_masses": {"300 K": [0.35, 0.35, 0.36, null], "600 K": [0.35, 0.35, 0.36, null], "900 K": [0.36, 0.36, 0.36, null]}, "highest_power_factor_over_relaxation_time_1e10_W_per_m_K2_s": {"300 K": 2.4, "600 K": 6.8, "900 K": 12}, "doping_at_that_power_factor_per_cm3": {"300 K": 2e+19, "600 K": 5e+19, "900 K": 9e+19}, "seebeck_coefficient_at_that_power_factor_microvolt_per_K": {"300 K": -130, "600 K": -132, "900 K": -136}, "gap_of_these_bands_eV": 3.72}, "structure": {"cell": {"a": 6.705, "b": 5.798, "c": 5.269}, "sites": [["Mg", "2a", 0, 0.1748, 0], ["Mg", "4b", 0.2488, 0.6642, 0.0006], ["Cd", "2a", 0, 0.8355, 0.5057], ["O", "2a", 0, 0.1978, 0.6256], ["O", "2a", 0, 0.8402, 0.0797], ["O", "4b", 0.2311, 0.3457, 0.127]], "relaxed_in": "r²SCAN", "starting_structure": "a calculated one from the Alexandria database"}, "ground_state": {"method": "r²SCAN", "program": "dft", "energy_above_hull_meV_per_atom": 106, "magnetic_order": "none"}, "notes_on_the_results": {"notes": ["The bands are r²SCAN's, corrected by a fit to HSE06's own levels at 40 k-points. Near the edges the fit misses a point that is left out of it by about 3 meV, on average.", "The bands have a gap of 3.72 eV, against a gap of 2.77 eV in r²SCAN with spin–orbit coupling.", "Within 0.3 eV of their bottom, the conduction bands have minima at Γ (one valley).", "A null Seebeck coefficient at one doping is where the Fermi level would lie over 0.5 eV beyond the gap, which wasn't calculated.", "The remaining notes are on the crystal's structure and ground state.", "Another structure of this formula, one built by analogy with a form of Ca₃CdO₄, in space group Cmmm, lies 29 meV per atom below the crystal."]}, "run_times": {"this_property": ["r²SCAN+SOC single point with band energies, 7 runs (16 atoms, 48 k-points): from 14 s (bands at 10 k-points) to 38 s (bands at 71 k-points) on 16 vCPUs (AMD EPYC), summing to 2.6 min.", "Gaussian-process model of a hybrid's correction to the bands, 3 runs: 2 to 3 s each on 4 vCPUs (AMD EPYC), summing to 7 s.", "HSE06+SOC single point with band energies, 3 runs (16 atoms, 24 k-points, light settings): from 2.1 min (bands at 9 k-points) to 3.0 min (bands at 12 k-points) on 16 vCPUs (AMD EPYC), summing to 8.0 min.", "BoltzTraP2, band interpolation and Boltzmann transport (16 atoms, 34 bands, 238 irreducible k-points): 12 s on 4 vCPUs (AMD EPYC).", "BoltzTraP2, band interpolation and search for valleys (16 atoms, 34 bands, 238 irreducible k-points): 4 s on 4 vCPUs (AMD EPYC).", "Together these used 2.9 vCPU-hours."]}}